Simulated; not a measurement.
{"formula": "ZnS", "space_group": "P3m1", "property": "orbital make-up of the electronic states", "method": {"name": "r²SCAN, with Löwdin's projections of the states", "program": "our DFT code", "known_error": "In our tests on 61 crystals, our DFT code and VASP agreed within 0.05 eV on a centre and 1 point on a share nine times in ten, but another choice of orbitals often changes a share by 10 to 60% of itself, and typically moves a centre by 0.1 eV, or by 0.3 for an early metal's d and 0.7 for a metal's p."}, "notes": ["Our DFT code projects the states on free atoms' orbitals, made orthogonal by Löwdin's method, and our own script averages over energy, so counts and shares are approximate.", "A shell's centre is the mean energy of the middle 80% of its filled states, over all its element's atoms, and its marks are the means around their 10% and 90% points. Its count includes its share of the bonds, so a formally empty shell has one too.", "In our tests against measurement (in arXiv:1505.05245 and arXiv:2007.11150), r²SCAN put the d states of Zn and Cd 1.6 to 3.2 eV too high.", "Energies are from the valence-band top, and states are counted down to −17 eV. A shell may have gaps between its marks, so its centre is a mean and needn't be a level. Weight in a distant band can pull a mark far out, and the centre too.", "The shares of the highest filled and the lowest empty state are means over any states that are degenerate with them. Those within 0.3 eV can differ, since a flatter band nearby can outweigh that state.", "The remaining notes are on the crystal's structure and ground state.", "The gap in r²SCAN is typically 20 to 30% too narrow, by our tests."], "caution": "Some of these results are doubtful; see the notes after them.", "values": {"filled_shells": {"Zn 3d": {"electrons_per_atom": 10.0, "centre_eV": -6.13, "lower_mark_eV": -6.5, "upper_mark_eV": -5.2}, "S 3p": {"electrons_per_atom": 5.2, "centre_eV": -2.63, "lower_mark_eV": -5.8, "upper_mark_eV": -0.9}}, "shares_within_0.3_eV_of_the_valence_band_top_percent": {"S 3p": 88, "Zn 3d": 10, "the rest": 2}, "shares_within_0.3_eV_of_the_conduction_band_bottom_percent": {"S 3p": 5, "the rest": 95}, "shares_of_the_highest_filled_state_percent": {"S 3p": 89, "Zn 3d": 10, "the rest": 1}, "shares_of_the_lowest_empty_state_percent": {"the rest": 100}}, "structure": {"cell": {"a": 3.81, "c": 74.755}, "sites": [["Zn", "1a", 0, 0, 0], ["Zn", "1a", 0, 0, 0.0834], ["Zn", "1a", 0, 0, 0.1668], ["Zn", "1a", 0, 0, 0.2501], ["Zn", "1a", 0, 0, 0.3335], ["Zn", "1a", 0, 0, 0.4169], ["Zn", "1a", 0, 0, 0.5417], ["Zn", "1a", 0, 0, 0.7084], ["Zn", "1a", 0, 0, 0.8751], ["Zn", "1b", "1/3", "2/3", 0.1251], ["Zn", "1b", "1/3", "2/3", 0.2918], ["Zn", "1b", "1/3", "2/3", 0.4585], ["Zn", "1b", "1/3", "2/3", 0.5834], ["Zn", "1b", "1/3", "2/3", 0.6667], ["Zn", "1b", "1/3", "2/3", 0.7501], ["Zn", "1b", "1/3", "2/3", 0.8335], ["Zn", "1b", "1/3", "2/3", 0.9584], ["Zn", "1c", "2/3", "1/3", 0.0417], ["Zn", "1c", "2/3", "1/3", 0.2084], ["Zn", "1c", "2/3", "1/3", 0.3752], ["Zn", "1c", "2/3", "1/3", 0.5001], ["Zn", "1c", "2/3", "1/3", 0.625], ["Zn", "1c", "2/3", "1/3", 0.7918], ["Zn", "1c", "2/3", "1/3", 0.9167], ["S", "1a", 0, 0, 0.0312], ["S", "1a", 0, 0, 0.1146], ["S", "1a", 0, 0, 0.198], ["S", "1a", 0, 0, 0.2813], ["S", "1a", 0, 0, 0.3647], ["S", "1a", 0, 0, 0.4481], ["S", "1a", 0, 0, 0.573], ["S", "1a", 0, 0, 0.7397], ["S", "1a", 0, 0, 0.9063], ["S", "1b", "1/3", "2/3", 0.1563], ["S", "1b", "1/3", "2/3", 0.3231], ["S", "1b", "1/3", "2/3", 0.4897], ["S", "1b", "1/3", "2/3", 0.6146], ["S", "1b", "1/3", "2/3", 0.6979], ["S", "1b", "1/3", "2/3", 0.7813], ["S", "1b", "1/3", "2/3", 0.8647], ["S", "1b", "1/3", "2/3", 0.9896], ["S", "1c", "2/3", "1/3", 0.073], ["S", "1c", "2/3", "1/3", 0.2397], ["S", "1c", "2/3", "1/3", 0.4064], ["S", "1c", "2/3", "1/3", 0.5313], ["S", "1c", "2/3", "1/3", 0.6563], ["S", "1c", "2/3", "1/3", 0.8231], ["S", "1c", "2/3", "1/3", 0.948]], "relaxed_in": "r²SCAN", "starting_structure": "a calculated one from the Materials Project"}, "ground_state": {"method": "r²SCAN", "program": "our DFT code", "energy_above_hull_meV_per_atom": 0, "magnetic_order": "none"}, "notes_on_the_results": {"notes": ["The rest of the states lies in shells that aren't named, such as most elements' outer s, or in no orbital, as between the atoms. At the conduction-band bottom it is so large that the named shells are a poor description. Most metals' empty p shells aren't projected on, so their neighbours' counts and shares take in part of that weight."]}, "run_times": {"this_property": ["Our DFT code, r²SCAN single point with density of states (48 atoms, 192 k-points, 867-point k-mesh for the density of states): 7.2 min on 16 vCPUs (AMD EPYC)."]}}